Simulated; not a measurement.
{"formula": "CuTi5S10", "space_group": "P-1", "property": "plasma frequency and Fermi velocity", "method": {"name": "r²SCAN", "program": "The DFT code and BoltzTraP2 26.3.1", "known_error": "In our tests on 28 metals, its plasma frequencies missed the measured ones by 13% in the median and were mostly too high, most of all in the magnets Fe and FeSn, at 1.7 and 2.6 times the measured."}, "notes": ["BoltzTraP2 interpolated the bands from 1002 irreducible k-points. The sums over the Fermi surface are at 300 K, without spin–orbit coupling. The plasma frequency is Drude's, unscreened. All electrons are taken to have one mean free path λ, which isn't calculated. Correlations that make electrons heavier are left out."], "structure": {"cell": {"a": 5.919, "b": 6.772, "c": 8.305, "alpha": 107.2, "beta": 110.76, "gamma": 90.09}, "sites": [["Cu", "1a", 0, 0, 0], ["Ti", "1e", 0.5, 0.5, 0], ["Ti", "2i", 0.0979, 0.6952, 0.2068], ["Ti", "2i", 0.306, 0.1008, 0.601], ["S", "2i", 0.0152, 0.9549, 0.6967], ["S", "2i", 0.1888, 0.4457, 0.7026], ["S", "2i", 0.2145, 0.3517, 0.0967], ["S", "2i", 0.3816, 0.8445, 0.102], ["S", "2i", 0.4155, 0.7546, 0.4989]], "relaxed_in": "r²SCAN", "starting_structure": "a calculated one from the Materials Project"}, "values": {"plasma_frequency_eV": 2.01, "rms_fermi_velocity_1e5_m_per_s": 2.72, "resistivity_times_mean_free_path_1e-16_ohm_m2": 35.9, "lowest_plasma_frequency_eV": 1.34, "highest_plasma_frequency_eV": 2.28, "resistivity_times_mean_free_path_along_best_axis_1e-16_ohm_m2": 28.6, "resistivity_times_mean_free_path_along_worst_axis_1e-16_ohm_m2": 68.6}, "ground_state": {"method": "r²SCAN", "program": "dft", "energy_above_hull_meV_per_atom": 18, "magnetic_order": "none"}, "notes_on_the_results": {"notes": ["The plasma frequency is 2.28 eV at 5° from [011], 2.25 at 9° from the normal to the bc plane and 1.34 at 15° from [01−1], with a root mean square of 2.01. On their own k-mesh, these sums have 0.38 states per eV and atom at the Fermi level.", "The resistivity times λ is 28.6 × 10⁻¹⁶ Ω m² at 25° from [111], 29.3 at 2° from [1−1−1] and 68.6 at 14° from [01−1], with a harmonic mean of 35.9."]}, "run_times": {"this_property": ["r²SCAN single point with band energies, 5 runs (16 atoms, 180 k-points): from 20 s (bands at 141 k-points) to 46 s (bands at 1,002 k-points) on 16 vCPUs (AMD EPYC), summing to 2.5 min.", "BoltzTraP2, band interpolation and Boltzmann transport, 3 runs (16 atoms, 7 bands): from 3 s (141 irreducible k-points) to 5 s (1,002 irreducible k-points) on 4 vCPUs (AMD EPYC), summing to 11 s.", "Together these used 41 vCPU-minutes."]}}